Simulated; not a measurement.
{"formula": "CuInTe2", "space_group": "I-42d", "property": "a calculation that gave no result", "of": "the paramagnet's gap, local moments and mass enhancement, from its d electrons' repulsion", "method": {"name": "DFT+DMFT, starting from the crystal as relaxed in r²SCAN+rVV10", "program": "Quantum ESPRESSO 7.5", "settings": {"double_counting": "fixed", "kelvin": 600, "anion_u": true}, "in_general": "Dynamical mean-field theory solves open d shells' density–density repulsion by quantum Monte Carlo, without magnetic order, spin–orbit coupling or correlations between atoms. It starts from DFT, with a fixed U lowering anions' p levels. U is from linear response (±0.5 eV), and J 70% of the atom's. Gaps are mostly within 1 eV of measurement (Fe₂O₃'s is nearly doubled), γ within about threefold. Some Mott insulators stay metallic. Its bands are r²SCAN's, or PBEsol's if that loop fails, lets a d count run away or loses a high spin. In our tests its gaps on r²SCAN's and PBEsol's bands differed by up to about 0.8 eV, either way. On r²SCAN's its γ was lower in 9 of 10 metals, typically by 15%, and so further below measurement in 8. On r²SCAN's bands over a third of the high-spin oxides of Mn, Fe and Co didn't settle, and so got no values. On PBEsol's, the fluoride MnF₂'s gap is 2 to 4 eV too narrow. Quantum ESPRESSO gives the bands and U. TRIQS gives the orbitals and lattice sums, and w2dynamics the Monte Carlo, which TRIQS repeats. Our own scripts run the loop, fit the self-energy, and derive gaps, masses and γ."}, "notes": ["Its times may leave out other runs that it had begun."], "structure": {"cell": {"a": 6.199, "c": 12.415}, "sites": [["Cu", "4a", 0, 0, 0], ["In", "4b", 0, 0, 0.5], ["Te", "8d", 0.2156, 0.25, 0.125]], "relaxed_in": "r²SCAN+rVV10", "starting_structure": "a measured one from the Crystallography Open Database"}, "notes_on_the_results": {"notes": ["In PBEsol without spin, the d shell of Cu has under 0.25 states in the nearest 1.5 eV of the filled bands or of the empty ones. That is this method's cut-off, so it finds no open shell to correlate."]}, "run_times": {"this_calculation": ["Quantum ESPRESSO, PBEsol ground state with its orbital projections (8 atoms): 11 s on 16 vCPUs (Intel Xeon)."]}}